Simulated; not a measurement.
{"formula": "Y3MgAu3In2", "space_group": "Amm2", "property": "Mössbauer parameters", "of": {"nucleus": "197Au"}, "method": {"name": "r²SCAN", "program": "dft", "known_error": "Those of linear gold(I) were 11 to 38% too small, and those of square-planar gold(III) up to 1.9 mm/s off, most of all where the measured one is near zero."}, "notes": ["Spin–orbit coupling is left out, which can move the gradients at and beside Au and In. In our tests it moved some heavy elements' by next to nothing, and Bi's in Bi₂Se₃ by over half.", "The line was fitted to shifts from −1.47 to +2.45 mm/s, so one outside that range may be further off."], "caution": "Some of these results are doubtful; see the notes after them.", "structure": {"cell": {"a": 3.95, "b": 13.444, "c": 7.696}, "sites": [["Y", "2a", 0, 0, 0], ["Y", "4d", 0, 0.2042, 0.3904], ["Mg", "2b", 0.5, 0, 0.3408], ["Au", "2a", 0, 0, 0.5819], ["Au", "4e", 0.5, 0.1625, 0.0995], ["In", "4e", 0.5, 0.1297, 0.7209]], "relaxed_in": "r²SCAN", "starting_structure": "a calculated one from the Open Quantum Materials Database"}, "values": {"sites": {"Au1": {"isomer_shift_mm_per_s": null, "quadrupole_splitting_mm_per_s": 1.43, "Vzz_1e21_V_per_m2": 13.0, "asymmetry": 0.48, "Vzz_axis": "along a"}, "Au2": {"isomer_shift_mm_per_s": null, "quadrupole_splitting_mm_per_s": 2.67, "Vzz_1e21_V_per_m2": 24.5, "asymmetry": 0.4, "Vzz_axis": "along a"}}}, "ground_state": {"method": "r²SCAN", "program": "dft", "energy_above_hull_meV_per_atom": 0, "magnetic_order": "none"}, "notes_on_the_results": {"notes": ["The parameters are for atoms at rest. Velocities are for the γ ray of 77.3 keV. The splitting has the sign of eQVzz, for the ground level's tabulated quadrupole moment Q of +547 mb (Stone, IAEA, INDC(NDS)-0833, 2021). A site's number counts its element's sites in the structure's order.", "At Au1 the isomer shift comes out as +5.19 mm/s.", "At Au1, a coarser mesh of k-points changes the quadrupole splitting by 0.10 mm/s.", "At Au2 the isomer shift comes out as +5.77 mm/s.", "By Löwdin's projections in the DFT code, Au1's d orbitals hold 9.63 electrons, and dxy + dx²−y² − (dxz + dyz)/2 − dz² is −0.01, with z along the axis of Vzz; Au2's d orbitals hold 9.57 electrons, and dxy + dx²−y² − (dxz + dyz)/2 − dz² is −0.01, with z along the axis of Vzz. These counts move charge from anions to cations, so they compare only between sites with like neighbours, and to about 0.03 electron. A positive imbalance makes Vzz more positive, but uneven p orbitals, which aren't counted, often outweigh it.", "The isomer shift is against a source in Pt, from the density at the nucleus by a straight line that is fitted to the measured shifts of 12 sites. It misses those by nearly a fifth of their range, so the shift isn't given as a value."]}, "run_times": {"this_property": ["r²SCAN single point with electric field gradients (9 atoms, 1,920 k-points): 5.5 min on 4 vCPUs (Intel Xeon).", "r²SCAN single point with electric field gradients on a coarser k-mesh as a check (9 atoms, 1,040 k-points): 2.5 min on 4 vCPUs (Intel Xeon).", "r²SCAN single point (9 atoms, 480 k-points): 57 s on 4 vCPUs (AMD EPYC).", "Together these used 36 vCPU-minutes."]}}